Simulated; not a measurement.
{"formula": "Pb3GeO5", "space_group": "P2_1", "property": "point defect", "of": {"defect": "O vacancy", "site": ["O", "2a", 0.1248, 0.6936, 0.8933]}, "method": {"name": "r²SCAN supercell at one k-point, searched from several starting structures in PBEsol, corrected for its size, and set against HSE06's band edges", "program": "VASP 6.6.1, with our DFT code for the band edges and the permittivity, and pydefect 0.10.1 for the correction", "known_error": "Seven anion vacancies' levels were 0.6 eV from measured ones on average; formation energies were 0.5 eV off for Schottky and Frenkel pairs, nearly all in halides, and a like calculation of neutral oxygen vacancies was 0.8 eV off."}, "notes": ["The remaining notes are on the crystal's structure and ground state.", "The gap in r²SCAN is typically 20 to 30% too narrow, by our tests.", "With spin–orbit coupling a gap in r²SCAN is usually too narrow, so it needn't be nearer the real one than the gap without."], "caution": "Some of these results are doubtful; see the notes after them.", "structure": {"cell": {"a": 5.314, "b": 10.552, "c": 5.543, "beta": 93.17}, "sites": [["Pb", "2a", 0.0058, 0, 0.019], ["Pb", "2a", 0.0146, 0.7332, 0.4953], ["Pb", "2a", 0.476, 0.2487, 0.0526], ["Ge", "2a", 0.4758, 0.0082, 0.5536], ["O", "2a", 0.1248, 0.6936, 0.8933], ["O", "2a", 0.2, 0.5434, 0.4029], ["O", "2a", 0.3332, 0.0691, 0.8109], ["O", "2a", 0.3296, 0.0904, 0.3058], ["O", "2a", 0.4265, 0.8446, 0.5323]], "relaxed_in": "r²SCAN", "starting_structure": "a measured one from the Crystallography Open Database"}, "values": {"host_band_gap_eV": 3.31, "stable_charges": [2, 1, 0, -1, -2], "transition_levels": [{"charges": "+2/+1", "above_valence_band_eV": 1.66, "below_conduction_band_eV": 1.65}, {"charges": "+1/0", "above_valence_band_eV": 1.75, "below_conduction_band_eV": 1.56}, {"charges": "0/-1", "above_valence_band_eV": 3.14, "below_conduction_band_eV": 0.17}, {"charges": "-1/-2", "above_valence_band_eV": 3.14, "below_conduction_band_eV": 0.16}], "formation_energy_with_fermi_level_at_valence_band_top_eV": {"+2": -2.45, "+1": -0.79, "0": 0.95, "-1": 4.09, "-2": 7.24}, "formation_energy_with_fermi_level_in_mid_gap_eV": 0.85, "growth_for_these_energies": {"favours_the_defect": "most", "chemical_potentials_from_elements_at_0_K_eV": {"O": -2.51}, "in_equilibrium_with": ["elemental Pb", "solid Pb₅Ge₃O₁₁ from the Materials Project"]}, "opposite_growth": {"chemical_potentials_from_elements_at_0_K_eV": {"O": -1.1}, "in_equilibrium_with": ["O₂ gas at 1000 K and 1 bar"], "adds_to_formation_energy_eV": 1.41}, "unpaired_electrons": {"+2": 0, "+1": 1, "0": 0, "-1": 1, "-2": 0}, "capture_of_a_carrier": {"charge_before": 1, "captures": "hole", "zero_phonon_line_eV": 1.66, "relaxation_energy_eV": 0.93, "mean_phonon_energy_meV": 27, "huang_rhys_factor": null, "classical_barrier_to_nonradiative_capture_eV": 0.14, "emission_peak_if_radiative_eV": 0.73, "emission_width_at_300_K_eV": 0.54}}, "ground_state": {"method": "r²SCAN", "program": "our DFT code", "energy_above_hull_meV_per_atom": 0, "magnetic_order": "none"}, "notes_on_the_results": {"notes": ["Charges from +2 to −2 were calculated, in a supercell of 72 atoms whose images lie 11.1 Å apart. There, at one mean-value k-point, away from Γ, VASP relaxed 15 defect structures with PBEsol, and then, with r²SCAN, the best at each charge that the defect held. A relaxation stops, often at its first step in the second functional, once it is predicted to gain under 4 meV more in the first or 8 meV in the second, and that gain is counted. One that runs out of steps may have up to 50 meV left. The size correction (after Kumagai and Oba) uses a static permittivity of 12 to 28 by axis. Of three sites it is on the one that is lowest at a charge of +2, by 0.48 and 0.94 eV in PBEsol. Its other charges were started only there, and on another site its levels may differ. Of the five sites that O has, only three were calculated.", "Aligned by the mean electrostatic potential, HSE06's valence-band top lies 0.41 eV below r²SCAN's, and its conduction-band bottom 0.14 eV above r²SCAN's, whose gap is 2.76 eV with the supercell's settings. These values leave out spin–orbit coupling, which narrows the ground state's gap by 0.17 eV. Unless it is said below, a deep level stays put while those edges move, so its depth changes by that edge's shift.", "At a charge of +2, its 3 nearest Pb (at first 2.20 to 2.29 Å away) move about 0.4 Å outwards. At a charge of +1, with one unpaired electron and 58% of the atoms' spin on two Pb, its 3 nearest Pb (at first 2.20 to 2.29 Å away) move by up to 0.3 Å outwards and 0.3 Å inwards. At a charge of 0, its 3 nearest Pb (at first 2.20 to 2.29 Å away) move by up to 0.3 Å inwards. At a charge of −1, with one unpaired electron and 46% of the atoms' spin on three Pb, its 3 nearest Pb (at first 2.20 to 2.29 Å away) move by up to 0.3 Å inwards. At a charge of −2, its 3 nearest Pb (at first 2.20 to 2.29 Å away) move by up to 0.4 Å inwards.", "At a charge of +1 the defect can capture a hole from the valence-band top, which frees 1.66 eV. The atoms then move, by 13.5 amu^½ Å in mass-weighted distance, and give 0.93 eV to phonons, so the emission peaks at 0.73 eV. Of that relaxation, 0.30 eV is the correction for the cell's size, mostly for the ions' polarisation beyond it. The motion and its forces are only those within the cell. By the forces that set off that motion, the phonons' mean energy is 27 meV, and so the Huang–Rhys factor is 34. That makes the band 0.37 eV wide at half its height in the cold, and 0.54 eV at 300 K. The two states' parabolas cross 0.14 eV up, which is the classical barrier to capture without light. Any error in HSE06's gap passes into these energies. Stiff modes rule the phonons' mean energy, and far softer ones the atoms' motion, so that Huang–Rhys factor can't be trusted. The hole is taken from its band's edge, though by this method it first traps itself in this crystal, by 0.31 eV, which would lower the zero-phonon line by as much. In our tests in GaN, this method's emission peaks were 0.15 to 0.9 eV too low.", "That near the conduction-band bottom, and at so high a charge, (−1/−2) may not lie in the gap at all, given the error of the correction for the cell's size.", "O₂ is taken as no richer than at 1000 K and 1 bar, and all else is at 0 K. With the Fermi level less than 1.23 eV above the valence-band top its energy is below zero, so it would form until it had pushed the Fermi level back.", "The charges +1 and −1 are stable by 0.04 eV at most, which is within this method's error, so they may not all be stable. In such a compound of Pb, HSE06's gap may be too wide as well as too narrow, and the levels' depths err with it. The edges' error also passes into the formation energies of charged states, and of those with a shallow or localised carrier.", "The remaining notes are on the crystal's structure and ground state.", "Learned potentials relaxed some other structures of this formula and put them higher, and DFT didn't calculate them, so one may still be lower."]}, "run_times": {"this_property": ["Our DFT code, r²SCAN single point (18 atoms, 36 k-points): 20 s on 4 vCPUs (Intel Xeon 6975P-C).", "Our DFT code, HSE06 single point with band energies (18 atoms, 45 k-points, bands at 2 k-points): 2.7 min on 16 vCPUs (AMD EPYC).", "Our DFT code, r²SCAN single point with band energies (18 atoms, 64 k-points, bands at 4 k-points): 16 s on 4 vCPUs (AMD EPYC).", "Our DFT code, r²SCAN DFPT Γ-point phonons, permittivity and Born charges with their ground state (18 atoms, 48 k-points, further k-points of its own for the field's response): 83 s on 16 vCPUs (AMD EPYC).", "pydefect, finite-size charge corrections, 18 runs: 2 to 3 s each on 4 vCPUs (AMD EPYC), summing to 41 s.", "Its runs, timed or not, include those on the perfect crystal, and any on an element, but not those behind its hull of competing phases."]}}